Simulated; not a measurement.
{"formula": "NiRhGe2", "space_group": "Pmn2_1", "property": "optical response and colour of a metal", "method": {"name": "r²SCAN", "program": "dft", "known_error": "In our tests on 21 metals, its reflectance near 633 nm missed the measured one by 4 percentage points in the median, but by 19 to 28 in copper, TiN and AuAl₂, and in an earlier test by 38 in VN."}, "notes": ["The spectrum is that of independent particles, without local fields or spin–orbit coupling. The free electrons' damping isn't calculated, but taken as 0.1 eV. The transitions between bands are smeared by 0.1 eV, and their lifetimes, which would smooth peaks and dips, are left out.", "A reflectance is a flat surface's at normal incidence, and the colour is that of its mirror reflection in daylight. They and ε are means over polarisations. The film is free-standing and has that mean ε, and the sunlight is AM1.5G. The sphere is far smaller than the wavelength, and a value for a range is a mean over photon energy.", "The lowest plasmon is taken as the first energy at which ε₁ rises through zero with an ε₂ under 2, or under 5 if that zero is sharp. The strongest peak of energy loss can lie far higher. Over 8 eV ε₁ often grazes zero, so the plasmon can be many eV wide, and another zero could have counted. Its energy hasn't been tested against measurement."], "structure": {"cell": {"a": 3.475, "b": 5.402, "c": 6.106}, "sites": [["Ni", "2a", 0, 0.2478, 0], ["Rh", "2a", 0, 0.7453, 0.1059], ["Ge", "2a", 0, 0.056, 0.3839], ["Ge", "2a", 0, 0.5647, 0.722]], "relaxed_in": "r²SCAN", "starting_structure": "a calculated one from the Open Quantum Materials Database"}, "values": {"unscreened_plasma_energy_of_free_electrons_eV": 3.55, "least_unscreened_plasma_energy_over_polarisations_eV": 2.68, "polarisation_of_plasmon_and_onset": "along a", "lowest_plasmon_eV": 19.12, "interband_onset_eV": null, "reflectance_percent": {"450 nm": 51, "550 nm": 52, "633 nm": 54, "650 nm": 54}, "permittivity_at_633_nm": {"ε1": 6.7, "ε2": 23}, "interband_ε2": {"0.5 eV": 11, "0.75 eV": 14, "1 eV": 25, "1.25 eV": 27, "1.5 eV": 24, "2 eV": 23, "3 eV": 16, "5 eV": 13}, "colour_CIELAB": {"L*": 78, "a*": 1, "b*": 2, "C*": 2}, "sunlight_absorbed_by_an_opaque_piece_percent": 47, "daylight_through_a_10_nm_film_percent": 21, "width_of_hyperbolic_range_eV": 0.02, "absorption_of_a_small_sphere_in_water_um2_per_um3": {"400 to 700 nm": 12, "700 to 1350 nm": 3.5}, "mean_interband_ε2_from_800_to_2500_nm": 21}, "ground_state": {"method": "r²SCAN", "program": "dft", "energy_above_hull_meV_per_atom": 0, "magnetic_order": "none"}, "notes_on_the_results": {"notes": ["The free electrons' plasma energy is 3.55 eV (4.8 along a, 2.7 along b and 2.7 along c). The plasmon is given for light polarised along a, where the crystal conducts best. That polarisation's ε₁ first rises through zero at 0.76 eV, but with an ε₂ of 18 that is too damped to count as a plasmon. The lowest zero that is sharp, or has little loss, is the plasmon at 19.12 eV.", "Up to 8 eV, the mean ε₂ of the transitions between bands has a local peak of 27 at 1.2 eV. For light polarised along a, the ε₂ of the transitions between bands is already over 1 at 0.3 eV, the lowest energy that is looked at, so no onset is given. A clear window, in which it stays under 1 just above the plasmon, is looked for only where the plasmon lies under 5 eV.", "At 633 nm, by axis, ε is −0.22 + 23i along a, 17 + 17i along b and 2.7 + 30i along c. Depending on the polarisation, it reflects 56% along a, 47% along b and 59% along c, a contrast of 12 points.", "The absorption of a small sphere of it in water has no strong, clear peak between 0.5 and 5 eV, but rises to 39 μm² per μm³ by 5 eV. The sphere's plasmon needs ε₁ near −3.5 and a small ε₂.", "From 1.84 eV to 2.33 eV, ε₁ is negative for one polarisation and positive for another, and that is the widest of several such stretches. But to count as hyperbolic it has to be larger in size than ε₂ in both, and no such range is 0.05 eV wide. Within that stretch it comes nearest at 2.20 eV, where ε is −1.6 + 20i along a, 17 + 20i along b and −1.2 + 22i along c."]}, "run_times": {"this_property": ["r²SCAN single point with independent-particle optics (8 atoms, 540 k-points, 270-point k-mesh for the optics, 120 bands, k·p interpolation between the k-points): 92 s on 4 vCPUs (AMD EPYC)."]}}